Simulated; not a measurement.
{"material": "amorphous W₅₈Ir₂₅Fe₁₇", "nominal_atomic_percent": {"Fe": 17.0, "Ir": 25.0, "W": 58.0}, "how_its_cells_were_made": "The learned potential PET-OMat-S 1.0 cooled 6 melts of about 100 atoms (starting temperature 2800 to 3200 K) at 22 to 68 K/ps, with its pressure corrected to DFT's, to 45% of their starting temperature, and then to 300 K in a few ps. VASP, in r²SCAN at one k-point, with collinear spin from a ferromagnetic start, then relaxed each glass's atoms and volume at 0 K. So fast a quench leaves more disorder than a real glass has, and the composition may really crystallise or unmix.", "cell": "Number 1 of 4. One cell's values scatter about the glass's.", "atoms_in_the_cell": {"Fe": 17, "Ir": 26, "W": 59}, "structure": {"method": "A learned potential's quench, relaxed in r²SCAN by VASP.", "cubic_cell_side_angstrom": 11.557, "positions_angstrom": {"Fe": [[8.52, 3.7, 8.27], [1.58, 9.74, 7.41], [9.23, 8.81, 8.93], [4.06, 3.37, 3.54], [0.05, 1.56, 5.64], [6.02, 3.67, 8.0], [8.55, 1.14, 4.45], [3.51, 6.14, 4.09], [9.67, 0.29, 6.33], [8.16, 10.46, 7.49], [9.72, 1.3, 0.43], [4.71, 1.42, 2.4], [6.49, 8.88, 4.75], [1.75, 6.57, 1.54], [7.64, 7.43, 10.04], [10.92, 4.55, 2.66], [2.3, 10.75, 3.1]], "Ir": [[5.51, 6.01, 10.79], [5.38, 1.15, 0.12], [4.17, 0.6, 4.55], [7.22, 9.96, 9.82], [6.73, 6.16, 8.15], [7.87, 6.73, 4.07], [2.52, 7.93, 9.51], [10.63, 9.31, 6.49], [10.47, 1.94, 8.02], [7.85, 8.85, 2.54], [1.8, 10.66, 9.73], [9.11, 8.51, 0.31], [3.23, 8.03, 6.76], [0.81, 6.5, 3.95], [3.86, 7.9, 0.4], [0.49, 2.64, 1.09], [6.32, 8.63, 0.37], [0.36, 6.87, 6.73], [4.72, 4.24, 5.91], [3.2, 3.67, 8.19], [0.34, 3.88, 4.77], [7.56, 2.27, 10.78], [3.53, 1.29, 9.65], [10.09, 8.27, 4.06], [5.16, 8.23, 9.47], [6.55, 11.21, 3.31]], "W": [[8.4, 7.75, 6.5], [0.3, 5.04, 0.33], [1.77, 1.7, 3.28], [2.34, 5.38, 6.1], [8.97, 0.46, 9.65], [10.37, 3.56, 10.09], [9.8, 6.3, 10.68], [7.44, 11.05, 0.52], [7.7, 1.71, 2.0], [2.85, 8.27, 2.87], [0.72, 5.8, 9.17], [6.09, 9.02, 7.3], [4.24, 5.52, 1.56], [1.92, 4.4, 2.79], [0.19, 8.97, 2.28], [6.09, 0.55, 8.99], [0.42, 3.89, 7.4], [0.3, 7.73, 11.39], [1.65, 3.28, 10.2], [9.37, 10.94, 2.38], [0.25, 0.03, 1.58], [0.26, 1.11, 10.46], [7.71, 4.76, 10.31], [9.26, 3.86, 0.92], [10.43, 2.02, 3.09], [10.6, 10.3, 11.06], [2.65, 0.62, 0.6], [4.43, 10.41, 10.6], [2.5, 2.7, 5.69], [9.7, 5.89, 8.02], [8.39, 4.12, 3.38], [10.11, 5.81, 5.23], [2.81, 5.62, 10.81], [1.27, 8.85, 5.02], [4.16, 6.07, 8.22], [6.3, 2.37, 4.5], [5.54, 6.87, 5.73], [2.03, 9.63, 0.5], [9.48, 3.12, 5.76], [6.16, 3.72, 1.35], [8.55, 10.12, 4.94], [3.9, 10.61, 7.92], [7.52, 4.78, 6.02], [2.01, 11.47, 5.67], [11.05, 10.99, 8.3], [5.46, 7.74, 2.85], [0.05, 8.36, 8.9], [7.6, 1.72, 7.18], [5.87, 5.12, 3.66], [4.97, 3.47, 10.29], [6.27, 11.38, 5.96], [4.58, 10.33, 1.83], [1.61, 1.22, 7.88], [3.31, 3.14, 0.85], [9.93, 6.61, 2.06], [7.42, 6.15, 1.25], [4.56, 1.66, 7.09], [4.19, 9.54, 4.85], [11.26, 11.02, 4.27]]}}, "density": {"method": "The volume that VASP's r²SCAN gave after the learned potential's quench.", "known_error": "Against 31 measured amorphous metals it was 3% high on average, and its root-mean-square error in a change was 9%.", "g_per_cm3": 18.1}}